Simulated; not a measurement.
{"formula": "La8RhZn2", "space_group": "C2/m", "property": "relaxed structure and formation energy", "method": {"name": "r²SCAN", "program": "dft", "known_error": "On alloys and other crystals with few anions or none in our tests, it missed measured formation enthalpies by 0.05 eV per atom and volumes by 1.5% on average. Its competing phases and elements may have used any of our builds. Put on one zero, their energies agreed within 0.13 meV per atom in nine of ten, but about one magnetic run in fifty ended in another state."}, "notes": ["The hull is built from a list of measured and predicted phases of these elements, in the same method. Most of those were relaxed by a learned potential and then loosely by DFT, which in a few left the potential's cell as it was.", "In our tests the cohesive energies of 22 transition metals missed by 0.4 eV per atom on average, and a compound carries its elements' errors in proportion.", "The states at the Fermi level are averaged over about 0.1 eV.", "A label such as La1 counts that element's sites, in the structure's order.", "The formation energy is relative to double hcp La, fcc Rh and hcp Zn.", "Our list of phases has no other structure of this formula, so none was compared."], "structure": {"cell": {"a": 18.572, "b": 5.302, "c": 6.904, "beta": 100.19}, "sites": [["La", "4i", 0.0881, 0, 0.4304], ["La", "4i", 0.1561, 0, 0.9475], ["La", "4i", 0.2976, 0, 0.6904], ["La", "4i", 0.4714, 0, 0.2064], ["Rh", "2a", 0, 0, 0], ["Zn", "4i", 0.3033, 0, 0.2541]], "relaxed_in": "r²SCAN", "before_relaxation": {"source": "a calculated one from the Alexandria database", "space_group": "C2/m", "cell": {"a": 18.49, "b": 5.278, "c": 6.984, "beta": 100.11}, "sites": [["La", "4i", 0.09, 0, 0.4368], ["La", "4i", 0.155, 0, 0.9552], ["La", "4i", 0.2977, 0, 0.6903], ["La", "4i", 0.4741, 0, 0.2143], ["Rh", "2a", 0, 0, 0], ["Zn", "4i", 0.3054, 0, 0.257]]}}, "values": {"formation_energy_eV_per_atom": -0.266, "energy_above_hull_meV_per_atom": 39, "cohesive_energy_eV_per_atom": 3.89, "band_gap_eV": 0.0, "states_at_fermi_level_per_eV_per_atom": 0.88, "unenhanced_sommerfeld_coefficient_mJ_per_K2_per_mol_of_atoms": 2.07, "density_g_per_cm3": 6.68, "volume_Å3_per_atom": 30.41, "magnetic_order": "none", "dimensions_of_bonding": 3, "is_polar": false, "nearest_neighbours_Å": {"La–Rh": 2.98, "La–Zn": 3.03}, "neighbours": {"La1": "1 Rh at 3.13 Å, 10 La at 3.57 to 3.99 Å and 2 Zn at 3.78 Å", "La2": "1 Rh at 2.98 Å, 3 Zn at 3.15 Å and 7 La at 3.42 to 3.77 Å", "La3": "4 Zn (1 at 3.03, 2 at 3.31 and 1 at 3.87 Å) and 8 La at 3.42 to 3.99 Å", "La4": "2 Rh at 3.10 Å, 1 Zn at 3.20 Å and 8 La at 3.21 to 4.00 Å", "Rh": "8 La (2 at 2.98, 4 at 3.10 and 2 at 3.13 Å) [cube]", "Zn": "10 La (7 at 3.03 to 3.31 and 3 at 3.78 to 3.87 Å)"}, "lowest_mixture_of_other_formulas": [{"formula": "La2Zn", "space_group": "I4/mmm", "share_of_atoms": 0.545, "formation_energy_eV_per_atom": -0.242, "structure_is_by_analogy": true}, {"formula": "La7Rh3", "space_group": "P6_3mc", "share_of_atoms": 0.303, "formation_energy_eV_per_atom": -0.572, "structure_is_from": "the Materials Project"}, {"formula": "La", "share_of_atoms": 0.151}], "energy_above_that_mixture_meV_per_atom": 39}, "notes_on_the_results": {"notes": ["DFT reaches this structure both by itself and after a learned potential has taken the relaxation's first steps. No distortion of lower symmetry was looked for, except any that an order of spins or orbitals brings, so the crystal may be unstable against one.", "No lower state came from starting with parallel or opposed spins."]}, "run_times": {"relaxation_and_ground_state": ["The learned potential PET-MAD, first guess at the structure, which DFT may not use (11 atoms): 13 s on 4 vCPUs (AMD EPYC).", "r²SCAN single point, 5 runs (11 atoms): from 21 s (135 k-points, light settings) to 51 s (36 k-points, spin-polarised) on 4 vCPUs (AMD EPYC), summing to 2.6 min.", "r²SCAN single point, 17 runs: from 15 s (11 atoms, 135 k-points, spin-polarised, light settings) to 59 s (22 atoms, 60 k-points, spin-polarised, light settings) on 16 vCPUs (AMD EPYC), summing to 7.8 min.", "r²SCAN relaxation, 5 runs (11 atoms): from 13 s (120 k-points, 3 steps) to 83 s (144 k-points, spin-polarised, 9 steps) on 16 vCPUs (AMD EPYC), summing to 3.6 min.", "r²SCAN single point with band energies (11 atoms, 144 k-points, bands at 225 k-points): 28 s on 16 vCPUs (AMD EPYC).", "Together these used 3.4 vCPU-hours."]}}